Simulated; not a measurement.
{"step": "Ru(acac)2(CO)2* → Ru(CH3C(O)CC(CH3)O)(acac)(CO)2* + H*", "covered_by": "CH3*, 4 in the cell, or 2.5 a nm²", "abbreviations": {"acac": "acetylacetonate, C5H7O2"}, "face": "RuAl(100)", "about": "Part of a network of reactions for the thermal atomic layer deposition of RuAl on itself. The slab was cut from the crystal at rev-vdW-DF2's lattice (a = 2.993 Å), and is 8.8 Å thick, with its lowest 57% of atoms held and Al outermost. In rev-vdW-DF2 it had the lowest surface energy of 8 endings of 5 low-index faces that aren't polar, each in its smallest cell, at chemical potentials midway between those of the film's equilibria with its two neighbouring solids. In rev-vdW-DF2's tests of this slab with Cl, CO and an adatom, a finer k-mesh than the energies' moved an energy of adsorption by up to 0.02 eV (0.9%), a wider cell (where the site was the same) by 0.02 eV (0.9%), and more held layers by 0.02 eV (1.2%), where the percentages are of those energies' mean size.", "method": "Plane-wave PAW DFT in our DFT code. rev-vdW-DF2 made the structures and vibrations, from starts that learned potentials proposed, and r²SCAN+rVV10, optB88-vdW and RPBE are single points on those structures. optB88-vdW is close kin to rev-vdW-DF2, so their agreement shows little. RPBE has no dispersion, so it binds large fragments too weakly, to the slab and to each other. A star marks what is adsorbed. Energies are electronic, with no zero-point energy unless they say so. PET-MAD ran with D3 dispersion. The slab is Al72Ru54, with its lowest 72 atoms held, in a cell of 1.61 nm² by 27.5 Å, with a dipole correction. Its k-mesh is 2×2 shifted for structures and 3×3 for energies, which are extrapolated from a Gaussian smearing of 0.2 eV. Each energy had a search for lower electronic states. rev-vdW-DF2's also tested for a magnet, and the other methods have spin only where it found one. In a bond or a structure the slab's atoms are marked (s) and the layer's (l), and z is from the slab's highest atom under the layer alone. Atoms count as bonded within 1.22 times the sum of their covalent radii plus 0.1 Å, and hollows of different stacking aren't told apart. Wavenumbers are with the slab held still, so by the reduced mass the stretch of a bond to one of its atoms is too low, by up to about half where that atom is much the lighter. The layer is held still too, so the stretch of a heavy atom's bond to one of its light atoms can be several times too low. The layer's copies are spectators, and whatever the equation names is added to them. Every structure has that same count, which stay whole on the slab but are arranged anew, and its energy is taken against the layer alone, as its own search arranged it, which needn't be the lowest way. What is added can squeeze the spectators into the rest of a small cell, which can cost more than on a wide face at this coverage. Only a metal atom that is added, bare or in a complex, may bond to spectators, and not if one of its ligands is their like. Any other bond to one counts as another species, and so as another step. Whether such a layer would form, or last at a process's temperature, isn't tested here. Each reactant and product is at its lowest found, in a cell of its own with the whole layer. But Ru(acac)2(CO)2* was sought by landing the free molecule, so a lower form may lie behind a barrier. A path may pass through such a form, and the values still count from the given one.", "the_layer_alone_in_rev-vdW-DF2": {"copies_by_their_bonds": {"C to 1 Al": 4}}, "search": "The learned potential PET-MAD began 18 scans and 40 guesses with the bonds half made, tried tops in 64 further arrangements of the spectators, and refined the lowest. A further search put DFT's top on the clean face among the spectators. Another search began from a low pose of Ru(acac)2(CO)2* that DFT had relaxed, and DFT also tried pulling that apart. DFT tried only the lowest few paths, and a lower one may exist. Moves between sites, of the spectators too, are taken to be faster than the step.", "known_errors": ["Against 15 barriers of small molecules on Ru, Rh, Ir and NiAl, derived from measurements (three are those of functionals that match molecular beams, one of them RPBE), the mean absolute error was 0.41 eV (46% of the mean size) in rev-vdW-DF2, 0.50 (55%) in r²SCAN+rVV10, 0.35 (39%) in optB88-vdW and 0.16 (18%) in RPBE. On average rev-vdW-DF2 put the 7 from the gas 0.56 eV (77%) too low, the 5 splittings on the surface 0.29 eV (31%) too low and the 3 recombinations 0.28 eV (22%) too high. In rev-vdW-DF2, 29 differences between them of over 0.2 eV (0.87 on average) were 58% off, and 86% had the right sign. So rev-vdW-DF2 missed our pass mark (0.2 eV and 25%, with differences under 50% off and 85% right in sign). RPBE met it. Trends between faces are barely tested. No measured case had a halogen, a precursor or a large ligand, or was on Mo or a silicide.", "In all 26 whole reactions that were checked against tabulated enthalpies (of metal halides, carbonyls and RuO₄), all four methods put the way from the gaseous precursor to the film too far uphill, by a mean 1.6 to 1.9 eV a molecule (47% to 57% of the mean size). Their spread doesn't show this error, and how it's shared among the steps is unknown.", "That check is of clean faces. Among spectators only two values were checked, water's binding among O on Ru and CO's barrier to burning among O on Rh (with 0.44 of a layer, against the measured 0.5), and the mean absolute error was 0.18 eV (20% of the mean size) in rev-vdW-DF2, 0.33 (37%) in r²SCAN+rVV10, 0.18 (21%) in optB88-vdW and 0.27 (30%) in RPBE. These are too few for a pass.", "A lower arrangement may exist. A fragment that is no step's reactant has seldom had such a start.", "Of 161 random states and tops on covered faces, a search twice as long from another seed found one lower by over 0.1 eV for 29 (18%), by 1.12 eV at most, and only a higher one for 25. It found one for 1 of the 2 that had none.", "In 14 random cases with no spin in the narrower cells, VASP's r²SCAN+rVV10 gave the saddles' heights over their two ends within 0.008 eV of this program's on average (1.0% of their mean size), and 0.04 eV at worst."], "outcome": "The top is a saddle that was converged on DFT's forces, with a negative curvature along its mode. DFT relaxations from its two sides gave the structures before and after it. Those could stop at 0.05 eV/Å, so either may be a shelf and no true minimum.", "top_above_the_reactants_eV": {"covered": {"rev-vdW-DF2": 1.46, "r²SCAN+rVV10": 1.46, "optB88-vdW": 1.61, "RPBE": 1.54, "range": "0.15 eV, 10% of their mean size (0.15 eV without RPBE)"}, "clean": {"rev-vdW-DF2": 1.28, "r²SCAN+rVV10": 1.38, "optB88-vdW": 1.5, "RPBE": 1.65}}, "top_above_the_free_molecule_eV": {"covered": {"rev-vdW-DF2": -2.97, "r²SCAN+rVV10": -2.89, "optB88-vdW": -3.23, "RPBE": -0.16, "range": "3.07 eV, 133% of their mean size (0.34 eV without RPBE)", "signs": "agree"}, "clean": {"rev-vdW-DF2": -3.23, "r²SCAN+rVV10": -3.08, "optB88-vdW": -3.36, "RPBE": -0.55}}, "rise_of_the_top_from_the_clean_face_eV": {"rev-vdW-DF2": 0.26, "r²SCAN+rVV10": 0.19, "optB88-vdW": 0.13, "RPBE": 0.39, "range": "0.26 eV, 107% of their mean size (0.13 eV without RPBE)", "signs": "agree"}, "rates": {"about": "By transition-state theory, at kT/h over the highest in free energy of the top and the two sides, with no tunnelling, diffusion or count of equivalent paths. Where two fragments meet, a constant is per site, and is to be multiplied by both coverages. The adsorbate's atoms vibrate harmonically on a rigid slab, with imaginary modes and those under 50 cm⁻¹ raised to that, which understates the entropy of what is loosely bound. They leave out the layer's own vibrations and the entropy of its arrangements. The products apart have no energy here, so no rise to them is counted.", "°C": [200, 300, 400], "forward": {"rev-vdW-DF2_zero_point_change_to_the_top_eV": -0.18, "rev-vdW-DF2_prefactor_over_the_top_at_300_°C_per_s": "3.0e+12", "log10_rate_constant_per_s": {"rev-vdW-DF2": [-1.2, 1.3, 3.0], "r²SCAN+rVV10": [-1.2, 1.2, 3.0], "optB88-vdW": [-2.8, 0.0, 1.9], "RPBE": [-2.1, 0.5, 2.4], "range": [1.6, 1.3, 1.1], "range_without_RPBE": [1.6, 1.3, 1.1]}}, "from_the_gas": {"about": "Of an ideal gas that is trapped at every collision, and then either leaves or takes this step, on 15 sites a nm². It assumes a free way to where the path begins, which may be a ready hole in the layer, so the real chance may be orders of magnitude lower.", "collisions_per_site_and_s_at_10_Pa": [4300.0, 3900.0, 3600.0], "log10_chance_per_collision_if_the_way_in_is_free": {"rev-vdW-DF2": [0.0, 0.0, 0.0], "r²SCAN+rVV10": [0.0, 0.0, 0.0], "optB88-vdW": [0.0, 0.0, 0.0], "RPBE": [-4.7, -5.3, -5.7], "range": [4.7, 5.3, 5.7], "range_without_RPBE": [0.0, 0.0, 0.0]}}}, "in_rev-vdW-DF2": {"apart": {"Ru(acac)2(CO)2*": "O to 1 Al (×4); C to 1 Al"}, "along_the_path": {"before": {"eV_against_the_top_on_the_structures_mesh": -0.53, "parting_C22–H23_Å": 1.1, "bonded": "O to 1 Al (×4); C to 1 Al"}, "top": {"eV_against_the_top_on_the_structures_mesh": 0.0, "parting_C22–H23_Å": 1.52, "bonded": "O to 1 Al (×4); C to 1 Al; H to 1 Al and 1 Ru"}, "after": {"eV_against_the_top_on_the_structures_mesh": -0.35, "parting_C22–H23_Å": 2.26, "bonded": "O to 1 Al (×4); C to 1 Al; H to 1 Ru"}}, "at_the_top": {"bonds_to_the_slab_Å": {"O7–Al(s)": [1.86], "O15–Al(s)": [1.84], "O21–Al(s)": [1.81], "C22–Al(s)": [2.12], "H23–Ru(s)": [1.94], "H23–Al(s)": [1.98], "O29–Al(s)": [1.87]}, "own_bonds_Å": {"C2–C6": 1.49, "C6–O7": 1.31, "Ru1–C8": 2.27, "C6–C8": 1.41, "Ru1–C10": 2.41, "C8–C10": 1.44, "C10–C11": 1.5, "C10–O15": 1.33, "C16–C20": 1.5, "C20–O21": 1.32, "C20–C22": 1.39, "Ru1–C24": 2.19, "C22–C24": 1.47, "C24–C25": 1.51, "Ru1–O29": 2.14, "C24–O29": 1.41, "Ru1–C30": 1.84, "C30–O31": 1.17, "Ru1–C32": 1.85, "C32–O33": 1.16}, "bader_charge_e": -3.15, "bader_charges_e": {"Ru1": 0.77, "C2": 0.03, "C6": 0.67, "O7": -1.32, "C8": -0.23, "C10": 0.6, "C11": 0.03, "O15": -1.31, "C16": 0.02, "C20": 0.67, "O21": -1.34, "C22": -0.57, "C24": 0.38, "C25": 0.03, "O29": -1.25, "C30": 0.85, "O31": -1.12, "C32": 0.9, "O33": -1.11}, "work_function_eV": {"the_layer_alone": 4.22, "with_it": 4.46}, "wavenumbers_cm-1": "1150i 34 43 59 74 81 91 94 101 108 117 126 128 145 158 169 174 180 186 207 209 235 239 247 261 271 283 316 345 376 381 416 443 450 455 462 483 488 509 516 535 544 581 582 598 602 608 627 766 774 861 885 923 958 977 980 985 988 992 1002 1003 1017 1046 1098 1195 1216 1272 1294 1300 1336 1337 1342 1355 1385 1389 1402 1408 1409 1413 1419 1422 1438 1466 1500 1915 1975 2797 2884 2928 2934 2938 2980 2986 3000 3003 3033 3057 3060 3074", "to_the_nearest_spectators_Å": ["H13–H(l) 2.25", "C32–H(l) 2.84", "H26–H(l) 2.96"], "structure_Å": "Ru1 0.00 0.00 3.42; C2 -2.00 -3.02 3.80; H3 -2.36 -4.00 3.44; H4 -1.19 -3.18 4.52; H5 -2.85 -2.53 4.30; C6 -1.57 -2.24 2.60; O7 -2.52 -1.98 1.73; C8 -0.25 -1.92 2.22; H9 -0.25 -1.55 1.18; C10 1.10 -2.01 2.69; C11 1.61 -2.69 3.93; H12 2.51 -2.17 4.30; H13 1.91 -3.72 3.67; H14 0.87 -2.74 4.74; O15 2.03 -1.83 1.75; C16 -3.56 0.90 3.81; H17 -2.66 1.19 4.37; H18 -4.41 1.52 4.12; H19 -3.81 -0.15 4.04; C20 -3.38 1.06 2.33; O21 -4.44 0.71 1.62; C22 -2.22 1.51 1.71; H23 -2.17 0.65 0.46; C24 -0.89 1.67 2.32; C25 -0.52 3.04 2.85; H26 0.55 3.12 3.06; H27 -0.80 3.81 2.10; H28 -1.09 3.27 3.76; O29 0.14 1.05 1.57; C30 -0.68 -0.50 5.06; O31 -1.12 -0.78 6.10; C32 1.20 1.03 4.38; O33 1.97 1.60 5.04; Al(s) -2.36 -1.75 -0.11; Al(s) 1.97 -1.72 -0.08; Al(s) -4.49 0.47 -0.17; Al(s) -2.32 2.53 -0.15; Ru(s) -2.29 0.37 -1.46; Al(s) -0.07 0.50 -0.21; H(l) 2.61 -5.51 2.50; H(l) 3.25 0.93 2.43; H(l) 3.31 4.02 2.45"}}, "doubts": ["The barrier to getting through the layer from the gas has no estimate here, and may be what limits this step."], "run_times": ["a search for a fragment's layers with the learned potential PET-MAD (214 atoms): 13,337 s on 16 vCPUs (Intel Xeon).", "anneals by molecular dynamics, and relaxations with a learned potential, and not DFT (142 atoms): 139 s on one shared H100.", "relaxations with a learned potential, and not DFT (142 atoms): 1 s on one shared H100.", "rev-vdW-DF2 relaxation of a slab in our DFT code, 4 runs (142 atoms): 160 to 720 s each on 16 vCPUs (AMD EPYC, Intel Xeon).", "rev-vdW-DF2 single point on a slab in our DFT code, with a search for lower electronic states, 4 runs (142 to 175 atoms): 237 to 1,020 s each on 16 vCPUs (AMD EPYC, Intel Xeon).", "a search for a fragment's poses with the learned potential PET-MAD (159 atoms): 1,944 s on 16 vCPUs (AMD EPYC).", "a search for a step's saddles with the learned potential PET-MAD, 4 runs (159 to 175 atoms): 1,189 to 4,029 s each on 16 vCPUs (AMD EPYC, Intel Xeon).", "a search for a fragment's poses among spectators with the learned potential PET-MAD (175 atoms): 840 s on 16 vCPUs (Intel Xeon).", "rev-vdW-DF2 search for a saddle and its ends in our DFT code, with the learned potential PET-MAD choosing the steps, 4 runs (175 atoms): 1,007 to 4,538 s each on 16 vCPUs (AMD EPYC, Intel Xeon).", "r²SCAN+rVV10 single point on a slab in our DFT code, with a search for lower electronic states, 2 runs (142 to 175 atoms): 273 to 278 s each on 16 vCPUs (AMD EPYC).", "optB88-vdW single point on a slab in our DFT code, with a search for lower electronic states, 2 runs (142 to 175 atoms): 121 to 153 s each on 16 vCPUs (AMD EPYC, Intel Xeon).", "RPBE single point on a slab in our DFT code, with a search for lower electronic states, 2 runs (142 to 175 atoms): 96 to 125 s each on 16 vCPUs (Intel Xeon).", "rev-vdW-DF2 force constants of an adsorbate by finite differences in our DFT code, 6 runs (175 atoms): 732 to 1,685 s each on 16 vCPUs (AMD EPYC, Intel Xeon)."]}